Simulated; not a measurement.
{"formula": "K9InSe7", "space_group": "P2_1/c", "property": "electric field gradients and quadrupole couplings", "method": {"name": "r²SCAN+rVV10", "program": "dft", "known_error": "In our tests on 74 crystals, 83 quadrupole couplings of various elements lay typically 10% from the measured ones, and within 25% four times in five, though small ones can be far off."}, "notes": ["The gradients are for atoms at rest. Vzz is the tensor's principal value of largest size. A coupling is the size of eQVzz/h, for the isotope's tabulated quadrupole moment Q (Stone, IAEA, INDC(NDS)-0833, 2021). A site's number counts its element's sites in the structure's order.", "Spin–orbit coupling is left out, which can move the gradients at and beside In. In our tests it moved some heavy elements' by next to nothing, and Bi's in Bi₂Se₃ by over half.", "The remaining notes are on the crystal's structure and ground state.", "The gap in r²SCAN+rVV10 is typically 20 to 30% too narrow, by our tests."], "caution": "Some of these results are doubtful; see the notes after them.", "structure": {"cell": {"a": 11.162, "b": 8.146, "c": 24.792, "beta": 102.44}, "sites": [["K", "4e", 0.0143, 0.0793, 0.2717], ["K", "4e", 0.1176, 0.1377, 0.4514], ["K", "4e", 0.1638, 0.0435, 0.0651], ["K", "4e", 0.236, 0.5631, 0.091], ["K", "4e", 0.2663, 0.564, 0.7155], ["K", "4e", 0.2904, 0.0708, 0.7994], ["K", "4e", 0.3565, 0.5854, 0.4577], ["K", "4e", 0.4256, 0.0625, 0.4213], ["K", "4e", 0.4576, 0.2346, 0.667], ["In", "4e", 0.0555, 0.6997, 0.3726], ["Se", "4e", 0.034, 0.1143, 0.8519], ["Se", "4e", 0.0912, 0.7448, 0.9776], ["Se", "4e", 0.1566, 0.1893, 0.679], ["Se", "4e", 0.236, 0.6842, 0.8346], ["Se", "4e", 0.3772, 0.2334, 0.5323], ["Se", "4e", 0.4372, 0.6202, 0.624], ["Se", "4e", 0.4749, 0.667, 0.1956]], "relaxed_in": "r²SCAN+rVV10", "starting_structure": "a calculated one from the Materials Project"}, "values": {"sites": {"K1": {"Vzz_1e21_V_per_m2": 1.75, "asymmetry": 0.58, "isotope": "39K", "quadrupole_coupling_size_MHz": 2.55, "highest_NQR_line_MHz": 1.35}, "K2": {"Vzz_1e21_V_per_m2": -2.28, "asymmetry": 0.7, "isotope": "39K", "quadrupole_coupling_size_MHz": 3.33, "highest_NQR_line_MHz": 1.8}, "K3": {"Vzz_1e21_V_per_m2": -1.61, "asymmetry": 0.95, "isotope": "39K", "quadrupole_coupling_size_MHz": 2.34, "highest_NQR_line_MHz": 1.33}, "K4": {"Vzz_1e21_V_per_m2": -1.85, "asymmetry": 0.78, "isotope": "39K", "quadrupole_coupling_size_MHz": 2.7, "highest_NQR_line_MHz": 1.48}, "K5": {"Vzz_1e21_V_per_m2": 1.74, "asymmetry": 0.36, "isotope": "39K", "quadrupole_coupling_size_MHz": 2.54, "highest_NQR_line_MHz": 1.3}, "K6": {"Vzz_1e21_V_per_m2": 2.17, "asymmetry": 0.15, "isotope": "39K", "quadrupole_coupling_size_MHz": 3.16, "highest_NQR_line_MHz": 1.59}, "K7": {"Vzz_1e21_V_per_m2": 2.11, "asymmetry": 0.53, "isotope": "39K", "quadrupole_coupling_size_MHz": 3.08, "highest_NQR_line_MHz": 1.61}, "K8": {"Vzz_1e21_V_per_m2": -1.83, "asymmetry": 0.94, "isotope": "39K", "quadrupole_coupling_size_MHz": 2.66, "highest_NQR_line_MHz": 1.51}, "K9": {"Vzz_1e21_V_per_m2": -1.56, "asymmetry": 0.21, "isotope": "39K", "quadrupole_coupling_size_MHz": 2.27, "highest_NQR_line_MHz": 1.14}, "In": {"Vzz_1e21_V_per_m2": 2.63, "asymmetry": 0.32, "Vzz_axis": "at 80° to its shortest bond (to Se)", "isotope": "115In", "quadrupole_coupling_size_MHz": 49.0, "highest_NQR_line_MHz": 8.1}, "Se1": {"Vzz_1e21_V_per_m2": 19.3, "asymmetry": 0.29}, "Se2": {"Vzz_1e21_V_per_m2": 23.1, "asymmetry": 0.16}, "Se3": {"Vzz_1e21_V_per_m2": 20.9, "asymmetry": 0.04}, "Se4": {"Vzz_1e21_V_per_m2": 20.5, "asymmetry": 0.11}, "Se5": {"Vzz_1e21_V_per_m2": 4.34, "asymmetry": 0.56}, "Se6": {"Vzz_1e21_V_per_m2": 64.5, "asymmetry": 0.02}, "Se7": {"Vzz_1e21_V_per_m2": 56.9, "asymmetry": 0.01}}}, "ground_state": {"method": "r²SCAN+rVV10", "program": "dft", "energy_above_hull_meV_per_atom": 0, "magnetic_order": "none"}, "notes_on_the_results": {"notes": ["By Löwdin's projections, In's p orbital along the axis of Vzz holds 0.58 electrons, and the two across it 0.60 each on average. These counts move charge from anions to cations, so they compare only between sites with like neighbours, and to about 0.03 electron. In our tests an imbalance of under 0.2 electron followed the gradient poorly.", "Where the asymmetry is near 1, Vzz's sign and axis say little."]}, "run_times": {"this_property": ["r²SCAN+rVV10 single point with electric field gradients (68 atoms, 24 k-points): 97 s on 16 vCPUs (Intel Xeon).", "r²SCAN+rVV10 single point (68 atoms, 24 k-points): 4.9 min on 16 vCPUs (Intel Xeon).", "Together these used 1.7 vCPU-hours."]}}